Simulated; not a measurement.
{"formula": "Zn2MnNpO6", "space_group": "R-3", "property": "relaxed structure and formation energy", "method": {"name": "r²SCAN+U (U = 1.7 eV on Mn)", "program": "dft", "known_error": "On oxides and halides with a U in our tests, it missed measured formation enthalpies by 0.03 eV per atom and volumes by 1% on average."}, "notes": ["A learned potential took the relaxation's first steps, and DFT finished it. No distortion of lower symmetry was looked for, except any that an order of spins or orbitals brings, so the crystal may be unstable against one.", "The values with spin–orbit coupling rest on a further run, with no atom moved and the spins started along c. All the others leave it out. With Pa to Cm we haven't tested the coupling's effect on the formation energy against measurement, and it can differ much between functionals and between programs.", "The hull is built from a list of measured and predicted phases of these elements, in the same method. Most of those were relaxed by a learned potential and then loosely by DFT, which in a few left the potential's cell as it was.", "The energies of the metals with a U, and of O₂, F₂ and Cl₂, each have a shift that is fitted to measured formation enthalpies.", "The formation energy is relative to hcp Zn, Mn's fitted energy, α-Np and O₂'s fitted energy.", "Our list of phases has no other structure of this formula, so none was compared.", "A partly filled 5f shell has several states in r²SCAN, and a calculation can end in one that is up to 0.1 eV per atom above the lowest, with another gap and another ranking of the magnetic orders.", "The moments on neptunium are the spins alone, without the orbital moment, which opposes the spin and is usually as large or larger. The real moments on neptunium, and their order, may be quite different, or they may vanish.", "Neptunium has no stable isotope, so this crystal is radioactive.", "r²SCAN+U can choose the wrong magnetic order, or give one to a crystal that really has none."], "values": {"formation_energy_eV_per_atom": -2.33, "energy_above_hull_meV_per_atom": 73, "band_gap_eV": 0.79, "gap_is_direct": false, "least_direct_gap_eV": 1.03, "density_g_per_cm3": 7.18, "volume_Å3_per_atom": 12.0, "magnetic_order": "ferromagnetic", "kind_of_order_is_decided_in_this_method": true, "net_moment_μB_per_formula_unit": 6.0, "formation_energy_with_spin_orbit_eV_per_atom": -2.356, "band_gap_with_spin_orbit_eV": 0.79, "dimensions_of_bonding": 3, "is_polar": false, "nearest_neighbours_Å": {"Zn–O": 1.95, "Np–O": 2.09, "Mn–O": 2.14}, "neighbours": {"Zn": "6 O (3 at 1.95 and 3 at 2.47 Å) [ZnO₆ octahedron, uneven bonds, angles 70 to 115°]", "Mn": "6 O at 2.14 Å [MnO₆ octahedron, angles 86 to 94°]", "Np": "6 O at 2.09 Å [NpO₆ octahedron, angles 86 to 94°]", "O": "2 Zn at 1.95 and 2.47 Å, 1 Np at 2.09 Å and 1 Mn at 2.14 Å"}, "shortest_distances_of_other_pairs_Å": {"Zn–Np": 3.14, "Zn–Mn": 3.15, "Zn–Zn": 3.37, "Mn–Np": 3.93}, "lowest_mixture_of_other_formulas": [{"formula": "Zn2MnO4", "space_group": "P4_322", "share_of_atoms": 0.7, "formation_energy_eV_per_atom": -1.81, "structure_is_by_analogy": true}, {"formula": "NpO2", "space_group": "Fm-3m", "share_of_atoms": 0.3, "formation_energy_eV_per_atom": -3.787, "structure_is_from": "the Materials Project"}], "energy_above_that_mixture_meV_per_atom": 73}, "structure": {"cell": {"a": 5.326, "c": 14.662}, "sites": [["Zn", "6c", 0, 0, 0.2861], ["Mn", "3a", 0, 0, 0], ["Np", "3b", 0, 0, 0.5], ["O", "18f", 0.0125, 0.3141, 0.5882]], "relaxed_in": "r²SCAN+U (U = 1.7 eV on Mn)", "before_relaxation": {"source": "a calculated one from the Alexandria database", "space_group": "R-3", "cell": {"a": 5.409, "c": 14.764}, "sites": [["Zn", "6c", 0, 0, 0.2858], ["Mn", "3a", 0, 0, 0], ["Np", "3b", 0, 0, 0.5], ["O", "18f", 0.0105, 0.3109, 0.5873]]}}, "notes_on_the_results": {"notes": ["Through its 6 O, Zn shares a face with 1 Np, edges with 3 Zn and 3 Mn, and corners with 3 Np. Through its 6 O, Mn shares edges with 6 Zn, and corners with 6 Np. Through its 6 O, Np shares faces with 2 Zn, and corners with 6 Zn and 6 Mn.", "Occupations of the d shells' natural orbitals, out of 1 for each spin, with U = 1.7 eV on Mn: Mn, majority 0.99 × 3, 0.93 × 2 and minority 0.11 × 2, 0.03 × 3.", "The band gap is indirect, from the zone-boundary point k = (0, 0.5, 1) to the zone-boundary point k = (0, 0, 1.5). Both edges of the gap belong to the majority spin. The least direct gap within one spin lies at the zone-boundary point k = (0, 0.5, 1). r²SCAN puts the filled 5f levels of neptunium too high and the empty ones too low, so the real gap may be much wider than r²SCAN's, as it was by 1.5 to 2 eV in our tests of three dioxides. Here k is in the reciprocal axes of the conventional cell."]}, "run_times": {"relaxation_and_ground_state": ["The learned potential PET-OMat, first guess at the structure, which DFT may not use (10 atoms): 13 s on 4 vCPUs (AMD EPYC).", "r²SCAN+U single point, 7 runs (spin-polarised): from 21 s (10 atoms, 100 k-points, light settings) to 62 s (10 atoms, 7×7×7 k-mesh) on 4 vCPUs (Intel Xeon), summing to 4.5 min.", "r²SCAN+U single point, 9 runs (spin-polarised): from 9 s (20 atoms, 64 k-points, light settings) to 6.5 min (40 atoms, 84 k-points) on 16 vCPUs, summing to 15 min.", "r²SCAN+U relaxation, 4 runs (spin-polarised): from 17 s (10 atoms, 196 k-points, 2 steps) to 11 min (40 atoms, 40 k-points, 6 steps) on 16 vCPUs (Intel Xeon), summing to 15 min.", "r²SCAN+U single point with band energies, 2 runs (10 atoms, 7×7×7 k-mesh, spin-polarised): 15 s (bands at 175 k-points) and 23 s (bands at 10 k-points) on 16 vCPUs.", "r²SCAN+U single point with band energies (10 atoms, 100 k-points, bands at 17 k-points, spin-polarised): 46 s on 4 vCPUs (Intel Xeon).", "r²SCAN+U+SOC single point with band energies (10 atoms, 100 k-points, bands at 17 k-points): 39 s on 16 vCPUs (Intel Xeon).", "Together these used 8.6 vCPU-hours."]}}